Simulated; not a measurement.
{"formula": "OsOCl2", "space_group": "Immm", "property": "electric field gradients and quadrupole couplings", "method": {"name": "r²SCAN+rVV10", "program": "dft", "known_error": "These runs use the DFT code's usual PAW data, as the ground state did."}, "notes": ["The gradients are for atoms at rest. Vzz is the tensor's principal value of largest size. A coupling is the size of eQVzz/h, for the isotope's tabulated quadrupole moment Q (Stone, IAEA, INDC(NDS)-0833, 2021).", "Spin–orbit coupling is left out, which can move the gradients at and beside Os. In our tests it moved some heavy elements' by next to nothing, and Bi's in Bi₂Se₃ by over half.", "We haven't compared a gradient at Os with measurement, so the known error doesn't cover it.", "The gradients are those of the magnetic state, whose order, uneven filling of the orbitals or slight distortion can give a site a gradient or an asymmetry that the structure's symmetry forbids. Where it makes a site's atoms differ, the largest is given. An NQR line leaves out the hyperfine field of that order, which would split it.", "The gradient at Os depends on how its open d shell is filled, which spin–orbit coupling, left out here, can change. In our tests on four salts of Fe with nearly degenerate d orbitals, the splittings were mostly 1.6 to 3 times too large.", "The remaining notes are on the crystal's structure and ground state.", "Without a U, the gap in r²SCAN+rVV10 of a compound with moments on an open d shell can be several times too narrow.", "The magnetic orders were compared without spin–orbit coupling, which is strong on Os, and can change which is lowest.", "r²SCAN+rVV10 can choose the wrong magnetic order, or give one to a crystal that really has none."], "caution": "The crystal's structure or ground state is in some doubt; see the notes after the results.", "values": {"sites": {"Os": {"Vzz_1e21_V_per_m2": -35.6, "asymmetry": 0.2, "Vzz_axis": "along b (towards a neighbouring O)", "isotope": "189Os", "quadrupole_coupling_size_MHz": 741, "highest_NQR_line_MHz": 373}, "O": {"Vzz_1e21_V_per_m2": 2.89, "asymmetry": 0.06, "isotope": "17O", "quadrupole_coupling_size_MHz": 1.79, "highest_NQR_line_MHz": 0.537}, "Cl": {"Vzz_1e21_V_per_m2": -20.0, "asymmetry": 0.51, "isotope": "35Cl", "quadrupole_coupling_size_MHz": 39.5, "highest_NQR_line_MHz": 20.6}}}, "structure": {"cell": {"a": 3.59, "b": 3.694, "c": 10.991}, "sites": [["Os", "2a", 0, 0, 0], ["O", "2d", 0.5, 0, 0.5], ["Cl", "4j", 0.5, 0, 0.1435]], "relaxed_in": "r²SCAN+rVV10", "starting_structure": "a calculated one from the Materials Project"}, "ground_state": {"method": "r²SCAN+rVV10", "program": "dft", "energy_above_hull_meV_per_atom": 0, "magnetic_order": "antiferromagnetic"}, "notes_on_the_results": {"notes": ["By Löwdin's projections in the DFT code, Os's d orbitals hold 6.33 electrons, and dxy + dx²−y² − (dxz + dyz)/2 − dz² is +0.56, with z along the axis of Vzz. These counts move charge from anions to cations, so they compare only between sites with like neighbours, and to about 0.03 electron. A positive imbalance makes Vzz more positive, but uneven p orbitals, which aren't counted, often outweigh it.", "The remaining notes are on the crystal's structure and ground state.", "By the formula's charges, its Os has four 5d electrons, and in an octahedron spin–orbit coupling usually leaves such an ion with no moment (J = 0). So the real crystal may well have no moments on Os, and no order of them. In our tests K₂OsBr₆ and Ba₂YIrO₆ kept their moments even with the coupling, though both are really non-magnetic (Warzanowski et al., doi:10.1103/PhysRevB.108.125120, 2023; and Hammerath et al., arXiv:1707.06027, 2017)."]}, "run_times": {"this_property": ["r²SCAN+rVV10 single point with electric field gradients (8 atoms, 288 k-points, spin-polarised): 45 s on 4 vCPUs (Intel Xeon).", "r²SCAN+rVV10 single point (8 atoms, 288 k-points, spin-polarised): 24 s on 16 vCPUs (AMD EPYC).", "Together these used 9.4 vCPU-minutes."]}}